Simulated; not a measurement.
{"formula": "Ba6Au5P", "space_group": "Immm", "property": "plasma frequency and Fermi velocity", "method": {"name": "r²SCAN", "program": "The DFT code and BoltzTraP2 26.3.1", "known_error": "In our tests on 28 metals, its plasma frequencies missed the measured ones by 13% in the median and were mostly too high, most of all in the magnets Fe and FeSn, at 1.7 and 2.6 times the measured."}, "notes": ["BoltzTraP2 interpolated the bands from 5117 irreducible k-points. The sums over the Fermi surface are at 300 K, without spin–orbit coupling. The plasma frequency is Drude's, unscreened. All electrons are taken to have one mean free path λ, which isn't calculated. Correlations that make electrons heavier are left out."], "structure": {"cell": {"a": 5.593, "b": 7.947, "c": 16.963}, "sites": [["Ba", "4g", 0, 0.2631, 0], ["Ba", "8l", 0, 0.2446, 0.3382], ["Au", "2b", 0, 0.5, 0.5], ["Au", "4i", 0, 0, 0.167], ["Au", "4j", 0.5, 0, 0.3236], ["P", "2c", 0.5, 0.5, 0]], "relaxed_in": "r²SCAN", "starting_structure": "a calculated one from the Alexandria database"}, "values": {"plasma_frequency_eV": 2.69, "rms_fermi_velocity_1e5_m_per_s": 3.57, "resistivity_times_mean_free_path_1e-16_ohm_m2": 26.6, "lowest_plasma_frequency_eV": 2.53, "highest_plasma_frequency_eV": 2.98, "resistivity_times_mean_free_path_along_best_axis_1e-16_ohm_m2": 21.8, "resistivity_times_mean_free_path_along_worst_axis_1e-16_ohm_m2": 30.1}, "ground_state": {"method": "r²SCAN", "program": "dft", "energy_above_hull_meV_per_atom": 44, "magnetic_order": "none"}, "notes_on_the_results": {"notes": ["The plasma frequency is 2.98 eV along b, 2.54 along c and 2.53 along a, with a root mean square of 2.69. On their own k-mesh, these sums have 0.68 states per eV and atom at the Fermi level.", "The resistivity times λ is 21.8 × 10⁻¹⁶ Ω m² along b, 29.8 along a and 30.1 along c, with a harmonic mean of 26.6."]}, "run_times": {"this_property": ["r²SCAN single point with band energies, 16 runs (12 atoms, 135 k-points): from 11 s (bands at 42 k-points) to 57 s (bands at 1,023 k-points) on 16 vCPUs (AMD EPYC), summing to 10 min.", "BoltzTraP2, band interpolation and Boltzmann transport, 5 runs (12 atoms, 5 bands): from 4 s (42 irreducible k-points) to 23 s (1,734 irreducible k-points) on 4 vCPUs (AMD EPYC), summing to 42 s.", "BoltzTraP2, band interpolation and Boltzmann transport (12 atoms, 5 bands, 5,117 irreducible k-points): 64 s on 32 vCPUs (AMD EPYC).", "Together these used 3.3 vCPU-hours."]}}